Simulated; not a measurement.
{"material": "amorphous SiO₂/largely crystalline HfO₂ with an oxide layer of 50% Ba and 50% Te", "family": "dipole layers between amorphous silica and largely crystalline hafnia", "design": {"dopant": "Te", "codopant": "Ba", "share": 50}, "added_cations_1e14_per_cm2": {"Ba": 3.63, "Te": 3.63}, "method": "Learned potentials made this structure. NEP89 quenched the two films, and PET-MAD relaxed them, and then, with every mass set to 25 u, melted the middle of the stack at 5000 K, held it at 3200 K for 4.5 ps, cooled it to 1400 K in 9 ps and then to 100 K, and relaxed it. r²SCAN at 500 eV (PAW, Γ point, dipole correction) then relaxed it for up to 12 steps, towards 0.12 eV/Å. Atoms tagged 0 stayed where the potentials put them, and those tagged 2 moved as one body. The undoped stacks' and crystalline oxides' values were calculated beforehand in the DFT code, with the same PAW files. A threshold shift is the vacuum step of a blank, which is the same stack with a layer of HfO₂, less this stack's.", "check_against_measurements": "This method missed its check: for six elements, differences between mean shifts were 0.32 V off, where 0.25 was allowed and predicting no change gives 0.44. That supports a large change's direction, and not its size. The other quantities are unchecked. No measured shift was compared for Ba. No measured shift was compared for Te.", "limits": "There is no silicon channel, gate metal or fixed charge, and the layer was put at the interface by hand. The potentials have no explicit long-range electrostatics. PET-MAD's energies favour large dipoles more than r²SCAN's do, so it probably exaggerates differences between layers. The slab's free faces can set its gap. The melt's height is fixed by an assumed volume for each oxide, which the added thickness mostly repeats.", "note": "This is one small glass. Its step scatters from glass to glass by 0.6 to 1.2 V, depending on the layer, so only the mean of many is a prediction. A state's shares are as the DFT code divides it among the atoms, and another division would give other shares.", "zero_of_the_shifts": "The blank only adds HfO₂ to HfO₂, which should shift nothing, yet its vacuum step lies 0.26 ± 0.05 V from that of the stack with no layer, for an unknown cause. So the zero of these shifts is unsure by about that much, and those from the blank were mostly more negative than the measured ones.", "threshold_shift_of_all_cells_V": {"mean": -1.042, "standard_error": 0.08, "cells": 127, "mean_from_the_stack_with_no_layer": -0.766}, "r2SCAN": {"vacuum_step_hafnia_less_silica_eV": -0.023, "slab_gap_eV": 3.201, "highest_filled_state_shares": {"O": 0.95, "Si": 0.0, "Hf": 0.05, "Te": 0.0, "Ba": 0.0}, "lowest_empty_state_shares": {"O": 0.46, "Si": 0.0, "Hf": 0.03, "Te": 0.49, "Ba": 0.02}, "threshold_shift_V": -1.9, "largest_force_left_eV_per_angstrom": 0.083, "dopants": {"Ba": {"effective_coordination_number": 5.96, "oxygen_bond_angstrom": 2.751, "share_of_its_oxygens_on_Si": 0.05, "share_of_its_oxygens_on_Hf": 0.7}, "Te": {"effective_coordination_number": 2.95, "oxygen_bond_angstrom": 1.882, "share_of_its_oxygens_on_Si": 0.09, "share_of_its_oxygens_on_Hf": 0.36}}, "Si_O_Si_bridges": 48, "oxygens_on_one_Si": 1, "O_O_bonds": 0}, "structure_from_the_learned_potentials": {"cell_angstrom": [10.5, 10.5, 30.0], "elements": "O O O O O Si O Si O O O O Si O Si O Si O Si O O O O Si O Si Si Si O Si O O O Si O Si Si O Si Si O O Si O O Si O Si O O O O O O O Si Si O O O O Si O O O O O O Si O O Si O O O O Hf O Hf Hf Hf Hf O O O O O O O Hf O O O O O O Hf O Hf Hf O O O O O O Hf O O O O Hf O Hf O O O Hf O Hf O O O O Hf O O O O O Hf Hf Hf O O Hf Hf O O Hf O Hf Hf Hf O Te Te O O O O O Ba O O Ba O Te O O Te O Ba Ba", "tags": "11101000101010011001111111101001000111111101001000110011101000000100001011211122222121222121112122121111212211212121222222112212221211111211211211111111111111111111", "positions_angstrom": [[3.939, 2.003, 10.131], [2.631, 7.827, 10.043], [5.859, 5.731, 11.561], [7.817, 4.798, 8.032], [0.076, 4.029, 12.13], [1.522, 1.25, 6.282], [5.402, 3.393, 7.775], [4.64, 0.647, 6.413], [6.359, 10.078, 12.949], [2.52, 8.545, 5.461], [4.102, 4.756, 9.804], [1.077, 5.396, 6.762], [4.336, 0.582, 9.434], [9.558, 6.74, 7.993], [8.636, 4.002, 6.876], [9.501, 0.92, 9.296], [2.971, 7.769, 11.642], [3.071, 0.876, 6.167], [10.462, 2.067, 8.635], [4.166, 8.755, 12.117], [1.692, 8.26, 12.542], [7.68, 6.725, 9.938], [4.238, 0.966, 12.525], [9.799, 5.287, 11.476], [10.225, 1.353, 11.768], [0.166, 8.239, 11.951], [5.048, 10.11, 12.025], [1.106, 8.886, 6.179], [8.364, 5.517, 12.211], [4.436, 5.568, 5.78], [0.708, 10.421, 5.719], [0.711, 2.822, 9.862], [4.964, 9.688, 5.779], [10.241, 6.297, 6.574], [1.336, 2.779, 5.676], [7.927, 9.351, 12.686], [4.4, 5.109, 11.35], [8.241, 10.236, 11.321], [3.667, 2.262, 11.718], [9.66, 0.187, 10.732], [3.342, 6.204, 11.923], [9.534, 4.907, 9.932], [2.011, 4.146, 6.308], [0.118, 9.37, 10.75], [1.316, 8.785, 7.805], [4.153, 4.334, 8.26], [2.102, 2.379, 12.085], [5.995, 3.208, 6.251], [0.04, 7.7, 5.796], [4.352, 5.691, 7.401], [0.078, 6.694, 11.453], [8.435, 10.442, 14.03], [7.597, 3.036, 6.145], [9.241, 5.176, 5.907], [2.956, 10.251, 9.315], [0.654, 2.663, 11.46], [7.254, 6.512, 11.51], [9.753, 3.099, 7.617], [7.171, 7.913, 12.274], [5.626, 4.54, 5.386], [3.855, 8.33, 7.7], [4.02, 8.399, 6.07], [4.667, 7.1, 5.334], [5.421, 1.825, 5.647], [1.115, 1.322, 7.826], [5.367, 10.348, 10.448], [2.792, 3.655, 7.661], [5.012, 0.698, 7.997], [2.661, 8.774, 8.723], [3.067, 4.83, 5.266], [1.907, 6.622, 17.11], [8.626, 5.834, 8.962], [3.87, 2.759, 19.082], [7.51, 2.728, 19.046], [2.214, 2.012, 24.732], [2.217, 8.28, 20.834], [4.008, 9.33, 20.578], [3.913, 0.219, 19.086], [7.464, 8.409, 24.305], [2.212, 5.823, 23.21], [0.464, 8.41, 24.308], [0.464, 3.159, 24.308], [7.464, 6.936, 22.917], [9.251, 0.311, 20.98], [0.463, 9.661, 22.723], [0.597, 0.211, 19.022], [0.464, 1.688, 22.918], [5.715, 7.264, 24.732], [0.464, 4.411, 22.725], [5.691, 6.657, 19.082], [9.212, 9.703, 24.679], [0.206, 8.658, 16.048], [2.186, 5.553, 21.106], [3.887, 7.947, 18.922], [9.213, 2.012, 24.731], [0.54, 2.702, 19.089], [3.964, 8.409, 24.309], [7.463, 1.687, 22.917], [5.697, 1.583, 19.314], [5.713, 5.823, 23.21], [5.69, 5.518, 20.943], [9.229, 3.008, 20.83], [5.709, 2.989, 20.789], [0.454, 7.997, 19.04], [2.213, 7.263, 24.734], [9.164, 8.278, 20.784], [5.713, 0.574, 23.207], [9.214, 7.262, 24.733], [7.455, 7.968, 18.868], [5.712, 8.249, 20.698], [3.962, 4.409, 22.726], [0.447, 9.395, 20.574], [7.463, 9.66, 22.722], [2.129, 6.775, 19.433], [3.962, 9.659, 22.724], [2.952, 1.396, 16.56], [2.211, 9.704, 24.682], [2.213, 0.574, 23.208], [0.464, 6.937, 22.918], [9.214, 0.574, 23.206], [5.714, 2.013, 24.732], [5.713, 4.455, 24.684], [5.725, 0.293, 21.001], [9.214, 5.55, 21.086], [7.464, 3.159, 24.308], [3.964, 1.687, 22.919], [0.45, 5.481, 19.177], [3.963, 6.936, 22.921], [7.461, 4.41, 22.724], [2.211, 4.454, 24.685], [7.472, 4.126, 20.631], [9.214, 5.824, 23.209], [7.41, 9.356, 20.533], [2.212, 3.005, 20.967], [5.638, 2.107, 17.226], [2.224, 1.556, 19.527], [3.954, 4.14, 20.652], [9.213, 4.452, 24.681], [2.201, 0.3, 21.095], [9.278, 1.576, 19.342], [5.714, 9.705, 24.681], [0.464, 4.127, 20.638], [9.23, 6.77, 19.374], [3.964, 3.159, 24.309], [0.751, 3.646, 16.259], [0.231, 1.93, 15.913], [4.717, 1.328, 15.755], [7.582, 5.435, 19.123], [5.177, 10.049, 16.085], [6.859, 2.255, 14.889], [9.524, 2.564, 14.459], [9.276, 6.519, 17.169], [7.598, 4.186, 16.83], [9.289, 1.607, 17.127], [7.461, 0.209, 18.987], [7.91, 9.474, 16.723], [4.334, 3.682, 12.15], [0.293, 6.805, 16.069], [5.645, 5.875, 17.277], [3.755, 5.438, 19.13], [8.008, 1.764, 13.547], [9.454, 8.566, 12.95], [2.701, 9.293, 16.983], [3.43, 4.353, 16.919]]}, "structure_after_r2SCAN": {"cell_angstrom": [10.5, 10.5, 30.0], "elements": "O O O O O Si O Si O O O O Si O Si O Si O Si O O O O Si O Si Si Si O Si O O O Si O Si Si O Si Si O O Si O O Si O Si O O O O O O O Si Si O O O O Si O O O O O O Si O O Si O O O O Hf O Hf Hf Hf Hf O O O O O O O Hf O O O O O O Hf O Hf Hf O O O O O O Hf O O O O Hf O Hf O O O Hf O Hf O O O O Hf O O O O O Hf Hf Hf O O Hf Hf O O Hf O Hf Hf Hf O Te Te O O O O O Ba O O Ba O Te O O Te O Ba Ba", "tags": "11101000101010011001111111101001000111111101001000110011101000000100001011211122222121222121112122121111212211212121222222112212221211111211211211111111111111111111", "positions_angstrom": [[3.946, 2.002, 10.122], [2.657, 7.803, 10.018], [5.898, 5.671, 11.544], [7.817, 4.798, 8.032], [0.101, 4.019, 12.124], [1.522, 1.25, 6.282], [5.402, 3.393, 7.775], [4.64, 0.647, 6.413], [6.351, 10.05, 12.923], [2.52, 8.545, 5.461], [4.101, 4.752, 9.8], [1.077, 5.396, 6.762], [4.334, 0.579, 9.433], [9.558, 6.74, 7.993], [8.636, 4.002, 6.876], [9.494, 0.927, 9.302], [2.99, 7.753, 11.618], [3.071, 0.876, 6.167], [10.462, 2.067, 8.635], [4.173, 8.744, 12.097], [1.702, 8.241, 12.482], [7.698, 6.732, 9.948], [4.247, 0.957, 12.501], [9.827, 5.269, 11.456], [10.216, 1.342, 11.774], [0.188, 8.21, 11.879], [5.046, 10.101, 12.005], [1.106, 8.886, 6.179], [8.408, 5.518, 12.207], [4.436, 5.568, 5.78], [0.708, 10.421, 5.719], [0.711, 2.814, 9.862], [4.964, 9.688, 5.779], [10.241, 6.297, 6.574], [1.336, 2.779, 5.676], [7.956, 9.271, 12.711], [4.422, 5.09, 11.348], [8.253, 10.192, 11.355], [3.666, 2.249, 11.711], [9.652, 0.183, 10.744], [3.383, 6.198, 11.921], [9.519, 4.883, 9.918], [2.011, 4.146, 6.308], [0.125, 9.367, 10.702], [1.316, 8.785, 7.805], [4.153, 4.334, 8.26], [2.105, 2.354, 12.07], [5.995, 3.208, 6.251], [0.04, 7.7, 5.796], [4.352, 5.691, 7.401], [0.125, 6.664, 11.366], [8.345, 10.206, 14.126], [7.597, 3.036, 6.145], [9.241, 5.176, 5.907], [2.952, 10.251, 9.31], [0.647, 2.637, 11.464], [7.278, 6.485, 11.521], [9.753, 3.099, 7.617], [7.152, 7.857, 12.329], [5.626, 4.54, 5.386], [3.855, 8.33, 7.7], [4.02, 8.399, 6.07], [4.667, 7.1, 5.334], [5.421, 1.825, 5.647], [1.115, 1.322, 7.826], [5.366, 10.328, 10.426], [2.792, 3.655, 7.661], [5.012, 0.698, 7.997], [2.661, 8.774, 8.723], [3.067, 4.83, 5.266], [1.251, 6.34, 17.461], [8.626, 5.834, 8.962], [3.173, 2.461, 19.392], [6.807, 2.44, 19.381], [1.523, 1.686, 25.066], [1.536, 7.97, 21.157], [3.323, 9.022, 20.905], [3.214, -0.076, 19.407], [6.773, 8.084, 24.639], [1.521, 5.497, 23.544], [-0.228, 8.085, 24.642], [-0.227, 2.833, 24.641], [6.773, 6.61, 23.251], [8.561, -0.002, 21.304], [-0.228, 9.335, 23.057], [-0.076, -0.086, 19.346], [-0.227, 1.362, 23.252], [5.023, 6.938, 25.065], [-0.227, 4.085, 23.059], [5.01, 6.353, 19.42], [8.52, 9.378, 25.013], [-0.461, 8.322, 16.365], [1.5, 5.237, 21.428], [3.211, 7.661, 19.248], [8.521, 1.686, 25.065], [-0.146, 2.401, 19.448], [3.273, 8.083, 24.642], [6.771, 1.361, 23.251], [5.003, 1.284, 19.639], [5.022, 5.497, 23.543], [5.004, 5.2, 21.278], [8.531, 2.7, 21.166], [5.008, 2.673, 21.113], [-0.237, 7.699, 19.377], [1.522, 6.937, 25.068], [8.473, 7.968, 21.12], [5.021, 0.248, 23.541], [8.522, 6.936, 25.067], [6.78, 7.685, 19.185], [5.033, 7.936, 21.023], [3.27, 4.083, 23.06], [-0.239, 9.087, 20.905], [6.772, 9.334, 23.056], [1.448, 6.473, 19.767], [3.27, 9.333, 23.058], [2.403, 1.085, 16.654], [1.52, 9.378, 25.016], [1.521, 0.248, 23.542], [-0.228, 6.611, 23.252], [8.522, 0.249, 23.54], [5.022, 1.688, 25.066], [5.021, 4.129, 25.018], [5.036, -0.018, 21.307], [8.524, 5.234, 21.413], [6.772, 2.833, 24.642], [3.272, 1.361, 23.252], [-0.238, 5.182, 19.511], [3.272, 6.61, 23.255], [6.77, 4.084, 23.058], [1.519, 4.128, 25.018], [6.774, 3.825, 20.968], [8.522, 5.498, 23.543], [6.729, 9.054, 20.858], [1.531, 2.697, 21.324], [4.988, 1.809, 17.495], [1.532, 1.264, 19.909], [3.265, 3.838, 20.984], [8.522, 4.127, 25.015], [1.513, -0.026, 21.432], [8.575, 1.287, 19.692], [5.023, 9.379, 25.015], [-0.227, 3.83, 20.978], [8.543, 6.47, 19.713], [3.272, 2.833, 24.643], [0.187, 3.382, 16.694], [-0.352, 1.681, 16.367], [4.174, 1.003, 15.989], [6.89, 5.141, 19.459], [4.606, 9.736, 16.364], [6.528, 1.712, 15.222], [9.16, 2.308, 14.769], [8.612, 6.219, 17.499], [6.931, 3.883, 17.179], [8.621, 1.425, 17.462], [6.79, -0.079, 19.307], [7.255, 9.197, 17.05], [4.33, 3.67, 12.146], [-0.356, 6.483, 16.427], [4.977, 5.59, 17.606], [3.088, 5.15, 19.466], [7.679, 1.498, 13.833], [9.48, 8.49, 12.879], [2.046, 9.037, 17.337], [2.821, 4.071, 17.235]]}, "run_times": ["melt and quench of 2 cells with the learned potential PET-MAD, 64 runs (164 atoms): 2,436 to 5,922 s each on 4 vCPUs (AMD EPYC, Intel Xeon).", "r²SCAN relaxation, 127 runs (164 atoms): 134 to 1,048 s each on 16 vCPUs (AMD EPYC, Intel Xeon).", "HSE06 single point, 4 runs (164 atoms): 400 to 877 s each on 16 vCPUs (AMD EPYC, Intel Xeon)."]}